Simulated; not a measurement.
{"formula": "Zr6Mn2Au", "space_group": "Immm", "property": "magnetic ground state among collinear orders", "method": {"name": "r²SCAN", "program": "dft", "known_error": "On metals of V to Ni other than oxides and halides in our tests, it told rightly whether a magnet has a net moment or is an antiferromagnet in 82 of 96, made strong magnets' net moments 14% too large on average, and gave moments to 13 of 22 that have no magnetic order. Its competing phases and elements may have used any of our builds. Put on one zero, their energies agreed within 0.13 meV per atom in nine of ten, but about one magnetic run in fifty ended in another state."}, "notes": ["The moments are spins alone, and a site's is that within a sphere whose radius is about 0.4 of its atom's shortest bond.", "A label such as Zr1 counts that element's sites, in the structure's order.", "The values with spin–orbit coupling rest on a further run, with no atom moved and the spins started along c. All the others leave it out.", "The polarisation is averaged over about 0.1 eV.", "Moments that are too large can reverse the polarisation's sign, as they do in iron.", "In our tests r²SCAN made most magnetic metals' net moments too large, a few by over half. A weak moment can be several times too large, and even a large one may not be real."], "caution": "Some of these results are doubtful; see the notes after them.", "values": {"magnetic_order": "ferromagnetic", "kind_of_order_is_decided_in_this_method": true, "net_moment_μB_per_formula_unit": 2.04, "magnetisation_T": 0.13, "site_moments_μB": {"Zr1": -0.27, "Zr2": -0.29, "Zr3": -0.36, "Mn1": 2.92, "Mn2": 2.77, "Au2": -0.03}, "spin_polarisation_at_fermi_level_percent": 10, "with_spin_orbit": {"sizes_of_spin_moments_μB": {"Zr": 0.31, "Mn": {"from": 2.77, "to": 2.92}}, "net_spin_moment_μB_per_formula_unit": 1.98}, "without_it_on_the_same_k_points": {"sizes_of_spin_moments_μB": {"Zr": 0.31, "Mn": {"from": 2.77, "to": 2.92}}, "net_spin_moment_μB_per_formula_unit": 1.99}, "list_of_orders": [{"order": "parallel spins", "energy_meV_per_magnetic_atom": 0}, {"order": "spins opposed in none of the Mn2–Mn2 pairs at 2.55 Å, none of the Mn1–Mn1 pairs at 2.62 Å, half of the Mn1–Mn2 pairs at 5.46 Å and none of the Mn1–Mn1 pairs at 6.06 Å", "energy_meV_per_magnetic_atom": 19.8}, {"order": "spins opposed in none of the Mn2–Mn2 pairs at 2.55 Å, none of the Mn1–Mn1 pairs at 2.62 Å, half of the Mn1–Mn2 pairs at 5.46 Å and all of the Mn1–Mn1 pairs at 6.06 Å", "energy_meV_per_magnetic_atom": 25}, {"order": "spins opposed in all of the Mn2–Mn2 pairs at 2.55 Å, none of the Mn1–Mn1 pairs at 2.62 Å, half of the Mn1–Mn2 pairs at 5.46 Å and none of the Mn1–Mn1 pairs at 6.06 Å", "energy_meV_per_magnetic_atom": 86}]}, "structure": {"cell": {"a": 8.712, "b": 8.679, "c": 9.789}, "sites": [["Zr", "8l", 0, 0.3014, 0.2387], ["Zr", "8m", 0.2056, 0, 0.1724], ["Zr", "8n", 0.295, 0.3115, 0], ["Mn", "4g", 0, 0.1508, 0], ["Mn", "4i", 0, 0, 0.3696], ["Au", "2b", 0, 0.5, 0.5], ["Au", "2d", 0.5, 0, 0.5]], "relaxed_in": "r²SCAN", "starting_structure": "a calculated one from the Alexandria database"}, "ground_state": {"method": "r²SCAN", "program": "dft", "energy_above_hull_meV_per_atom": 118}, "notes_on_the_results": {"notes": ["By their coarse meshes of k-points, the list's energies can be several meV off.", "The opposed moments on Zr are too small to count in the order's name, and over 0.5 μB they would make it ferrimagnetic.", "This is the lowest state found from 20 collinear starts. The list's distances and energies, per Mn, are from rougher runs with fewer k-points, on the structure relaxed from parallel spins. With the two compared states relaxed and with the full k-points, the best other state of short period (spins opposed in none of the Mn2–Mn2 pairs at 2.55 Å, none of Mn1–Mn1 at 2.62 Å, half of Mn1–Mn2 at 5.46 Å and all of Mn1–Mn1 at 6.06 Å) lies 18.4 meV per Mn higher. An order that turns over less often, as with two layers up and two down, or unevenly, as with one spin in four, lies closer to parallel spins, at +13.2 meV per Mn with the full k-points, but isn't counted as the best other state. The list leaves out further states, from +35 up."]}}